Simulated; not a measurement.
{"formula": "La2Ti3O9", "space_group": "C2/m", "property": "dielectric response", "method": {"name": "r²SCAN perturbation theory, at 0 K", "program": "dft", "known_error": "In our tests against measurements, in r²SCAN, electronic permittivities over 5, in transition metals' compounds, were typically 16% too high (12 crystals)."}, "notes": ["The indices and the reflectance, at normal incidence, hold well below the gap and above the vibrations, and the polarisability is by Clausius and Mossotti's relation. A single permittivity is a mean over directions, and the single index and the reflectance follow from the mean electronic permittivity. The principal indices are listed lowest first, and the birefringence is their spread.", "Tensors have x along a and y in the plane of a and b, and a Born tensor is that of the atom at its site's listed position, with a row for each direction of the field. An element's sites are numbered in the structure's order.", "The listed frequencies are harmonic, at Γ and transverse, with each degenerate set given once, and a negative one is imaginary. Stability away from Γ wasn't calculated.", "The remaining notes are on the crystal's structure and ground state.", "The gap in r²SCAN is typically 20 to 30% too narrow, by our tests."], "caution": "Some of these results are doubtful; see the notes after them.", "values": {"static_permittivity": null, "electronic_permittivity": 5.83, "ionic_permittivity": null, "refractive_index": 2.41, "principal_refractive_indices": [2.406, 2.414, 2.421], "birefringence": 0.015, "reflectance_below_the_gap": 0.171, "electronic_polarisability_Å3_per_formula_unit": 25.7, "static_permittivity_tensor": null, "electronic_permittivity_tensor": [[5.81, 0, 0.02], [0, 5.86, 0], [0.02, 0, 5.8]], "born_charges_e": [{"site": "La1", "mean": 4.27, "tensor": [[4.16, 0, 0.05], [0, 4.14, 0], [0.09, 0, 4.5]]}, {"site": "La2", "mean": 4.29, "tensor": [[4.5, 0, -0.14], [0, 4.48, 0], [-0.13, 0, 3.88]]}, {"site": "La3", "mean": 4.19, "tensor": [[4.3, 0, 0.07], [0, 4.31, 0], [0.08, 0, 3.96]]}, {"site": "Ti1", "mean": 6.86, "tensor": [[7.08, 0, -0.8], [0, 6.5, 0], [-0.82, 0, 7.0]]}, {"site": "Ti2", "mean": 6.77, "tensor": [[7.07, 0, 0.84], [0, 6.46, 0], [0.93, 0, 6.77]]}, {"site": "Ti3", "mean": 6.69, "tensor": [[5.92, 0, 0.05], [0, 7.38, 0], [-0.04, 0, 6.75]]}, {"site": "O1", "mean": -3.26, "tensor": [[-1.1, 0, -0.11], [0, -2.44, 0], [0.02, 0, -6.25]]}, {"site": "O2", "mean": -3.18, "tensor": [[-2.59, 0, 0.16], [0, -2.55, 0], [0.01, 0, -4.41]]}, {"site": "O3", "mean": -3.26, "tensor": [[-2.0, 0, 0.04], [0, -1.09, 0], [-0.01, 0, -6.69]]}, {"site": "O4", "mean": -3.11, "tensor": [[-2.5, 0, -0.13], [0, -2.54, 0], [-0.06, 0, -4.29]]}, {"site": "O5", "mean": -3.18, "tensor": [[-3.68, -1.44, 0.2], [-1.47, -3.71, -0.13], [0.23, -0.11, -2.16]]}, {"site": "O6", "mean": -3.22, "tensor": [[-3.88, -1.98, -0.06], [-1.88, -3.94, -0.05], [-0.06, -0.08, -1.85]]}, {"site": "O7", "mean": -3.18, "tensor": [[-3.62, 1.45, -0.16], [1.53, -3.76, -0.19], [-0.2, -0.17, -2.17]]}], "infrared_active_frequencies_cm-1": [-82, -14, 34, 78, 79, 80, 95, 97, 109, 118, 141, 145, 160, 164, 184, 184, 189, 205, 228, 239, 247, 256, 295, 306, 328, 340, 361, 365, 374, 381, 412, 417, 433, 451, 503, 509, 513, 543, 548, 553, 556, 561, 775, 835, 840], "permittivity_that_each_adds": null, "other_optical_frequencies_cm-1": [60, 99, 103, 103, 119, 133, 135, 141, 165, 191, 195, 209, 217, 246, 295, 301, 334, 336, 350, 368, 383, 387, 403, 420, 428, 467, 489, 506, 516, 525, 526, 549, 571, 594, 804, 861], "highest_polar_longitudinal_frequency_cm-1": 890}, "structure": {"cell": {"a": 16.408, "b": 5.463, "c": 9.528, "beta": 125}, "sites": [["La", "2a", 0, 0, 0], ["La", "2d", 0, 0.5, 0.5], ["La", "4i", 0.1683, 0, 0.5017], ["Ti", "4i", 0.0907, 0, 0.76], ["Ti", "4i", 0.2477, 0, 0.2323], ["Ti", "4i", 0.4182, 0, 0.7553], ["O", "2b", 0, 0.5, 0], ["O", "2c", 0, 0, 0.5], ["O", "4i", 0.1543, 0, 0.9972], ["O", "4i", 0.3293, 0, 0.5001], ["O", "8j", 0.0083, 0.242, 0.2669], ["O", "8j", 0.1591, 0.2511, 0.7263], ["O", "8j", 0.1665, 0.2397, 0.2588]], "relaxed_in": "r²SCAN", "starting_structure": "a calculated one from the Materials Project"}, "ground_state": {"method": "r²SCAN", "program": "dft", "energy_above_hull_meV_per_atom": 31, "magnetic_order": "none"}, "notes_on_the_results": {"notes": ["The static permittivity is too unsure to count as a result. A vibration at Γ is imaginary, at 82i cm⁻¹, so in r²SCAN the crystal would distort, unless zero-point motion or heat holds it. The ions' response holds only at a minimum. Moving the atoms along the vibration at 82i cm⁻¹ would lower the space group to C2. From the electrons and the real vibrations alone, the static permittivity would be 124 along b, and from 156 to 680 in the plane of a and c, with a mean of 320. That leaves out a polar vibration that came out imaginary or at zero, so a real crystal's value may be far higher for a field along that vibration's dipole.", "The lowest optical vibration's kinetic energy is 97% O, and the highest one's 96% O.", "By site, the lowest vibration's kinetic energy is 51% O5, 12% O2 and 11% O7.", "The structure's symmetry forbids piezoelectricity."]}, "run_times": {"this_property": ["r²SCAN DFPT Γ-point phonons, permittivity and Born charges with their ground state (28 atoms, 45 k-points, further k-points of its own for the field's response): 7 s on one H100 GPU."]}}